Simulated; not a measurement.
{"title": "Selective deposition: a molecule's loss from a full layer of MeSH [methanethiol] on bare Ru(0001), by H₂O [water]", "notation": "A star marks what is bound to the surface. Where an atom or a bond is called the face's, it may be the layer's.", "scope": "Only a few sorts of loss were searched, and “the by-product” is whatever leaves the layer. The co-reactant has to react within the layer. Any that splits elsewhere on the metal and diffuses in is left out. No other isomer of what leaves was searched.", "series": [{"series": "Selective deposition: a molecule's loss from a layer of MeSH [methanethiol] on each surface, by H₂O [water]", "what_changes": "the surface"}, {"series": "Selective deposition: a molecule's loss from a layer of each inhibitor on bare Ru(0001), by H₂O [water]", "what_changes": "the inhibitor"}, {"series": "Selective deposition: a molecule's loss from a layer of MeSH [methanethiol] on bare Ru(0001), by each co-reactant", "what_changes": "the co-reactant"}], "method": {"slab": "The slab was cut from the bulk crystal, with 4 atomic layers. The lowest 2 are held at the bulk's places. Its pattern was then repeated in a wider cell. It carries a layer of CH₃S from MeSH, held by S–Ru bonds (MeSH → CH₃S* + ½ H₂), with 10 in the cell, or 6.3 per nm². Learned potentials proposed that packing, and it's full by our own criterion. For each sort of loss up to three molecules were tried, from the half that the potential finds better held (or the nearest pairs, for a disulfide), and the easiest is given. A weaker one may go sooner, and the last ones later. For this record DFT relaxed all but the 50 held atoms of the slab's 150 (Ru₁₀₀C₁₀H₃₀S₁₀), in a periodic cell of 13.49 by 13.49 Å at 120° (1.57 nm²) that is 25 Å high.", "dft": "Plane-wave PAW DFT, with a cutoff of 540 eV (around which the plane waves fade out), a 2×2 mesh of k-points shifted from Γ by 0.5 and 0.5 of a step, Gaussian smearing of 0.2 eV and a dipole correction. Each gas is one molecule in a box, at the same cutoff. Structures were converged on r²SCAN+rVV10's own forces, to 0.03 eV/Å unless a doubt says otherwise, by our optimiser, in which a learned potential only chooses the next point. Each energy is then a single point with a search for lower electronic states, magnetic ones included. The values in optB88-vdW, rev-vdW-DF2 and RPBE are such single points on r²SCAN+rVV10's structures, and not those methods' own minima or saddles. RPBE has no dispersion term, so can put a state that dispersion binds, as it does a large adsorbed molecule, far too high.", "search_for_poses": "The bound state is the lowest unreacted one that the searches for reactions met, so only places near the reacting sites were tried.", "search_for_reactions": "The sorts of reaction were chosen by rule, from the molecule's groups and the face's sites. Each was searched with the potential PET-MAD (PET-MAD-S 1.6, learned from r²SCAN without spin), with D3(BJ) added, from many docked starts at a few sites of each kind, by climbing from half-made bonds and by driving them. DFT followed the likeliest paths of the likeliest sorts, going by their tops and by how firmly their products are held. A product is its own path's, and a lower one may lie at another site. A saddle has a negative curvature in DFT, and was followed down on both sides. No barrier was searched for between the gas, the bound state and a path's own start. A lower path, or another reaction altogether, may exist.", "warnings": "The optimiser's points go through the program's interface for dynamics, which can warn of a trajectory's energy whenever the search jumps to an unrelated structure. A real change of electronic state at a given structure shows against its single point, and is then listed as a doubt.", "states": "All of these are r²SCAN+rVV10's, unless a key names another method. An atom's number is its place in the cell, and a bonded neighbour is any atom within about 1.3 times the sum of the covalent radii, which at a saddle can be a mere contact. Energies count from the surface before the step, with any arriving gas far away. An imaginary wavenumber is from DFT's curvature along a direction that the optimiser's model gave, so its size is a lower limit. Where a molecule has no bound empty level, its LUMO is a state of its box. The dipole is the whole cell's, and is positive where its positive end is on top. Lists of vibrations hold the other atoms still, and so can give a smaller imaginary one. Positions are those of the molecule and the atoms that hold it, with the vacuum along +z."}, "known_errors": ["This method's transition states missed our check against measurements: r²SCAN+rVV10 put 18 of 19, mostly of small molecules on silicon and metals, lower against the gas than experiments do, and was off by 0.38 eV on average (76% of their mean size, or 3.7 decades in a rate at 250 °C), and rev-vdW-DF2 by 0.30 eV (59%). A second check judged r²SCAN+rVV10's mean errors by pass marks that we fixed beforehand. Its measurements are mostly of small molecules, and its desorptions mostly of weakly bound ones, near 200 K. The 55 free-energy barriers to desorption from metals were 22% off, mostly too high, which passes, but is no better than guessing one value for all (rev-vdW-DF2 was 30% off, mostly too low, and misses). Without Au and Ag r²SCAN+rVV10's error is 32%, which would miss. The 31 on bare oxides and graphite were 18% off, which passes (rev-vdW-DF2 was 29% off, and misses). The 20 prefactors of desorption were 1.5 decades off, mostly too high, which only just passes, but is no better than guessing one value for all. The 16 free-energy barriers to a first reaction on metals were 26% off, mostly too low, which misses (rev-vdW-DF2 was 26% off, mostly too low, and misses). The 14 free-energy barriers to a layer's decomposition on metals were 51% off, mostly too high, which misses, and is no better than guessing one value for all (rev-vdW-DF2 was 50% off, and misses). The worst was four times too high, in a perfect layer that left its fragments no free site, and 3 more layers gave no value. The 10 chances that a precursor reacts at a collision were 4.2 decades off, too high in 8, which misses, and is no better than guessing one value for all (rev-vdW-DF2 was 4.0 decades off, too high in 8, and misses). About half of those references are our estimates from the dose that saturates a face, whereas the calculation is for its best site. The 12 chances that H₂ or CH₄ reacts at a collision with a metal were 1.6 decades off, too high in 12, which passes (rev-vdW-DF2 was 1.0 decades off, too high in 10, and passes). The 43 full layers' densities were 27% off, which misses. On metals the outcome was right for 42 of 43 molecules that react on heating, and 18 of 27 that leave whole, which misses. Another 5 of its slowest cases hadn't ended. No rate was checked for a precursor of Mo, Ru or Hf, on a native oxide, or for any precursor on a layer.", "Outside the rates, energies are electronic ones, extrapolated to no smearing, with no zero-point, thermal or entropy terms and no spin–orbit coupling. They hold for this slab and coverage, and the slab's size wasn't varied for this case.", "The layer is one small, perfect patch, and its neighbours' rearranging adds noise to every energy. A molecule beside a gap, a step or an earlier loss may go much sooner. One that has made further bonds to the face or to its neighbours, which this layer leaves out, may go much later.", "These are calculated steps on ideal slabs, and no forecast of whether or where a film grows, even where the methods agree. A rule that we built on such steps called 22 of 50 published cases of selective deposition rightly (44%), where always saying “no selectivity” gets 25."], "doubts": ["Some of these results are doubtful; see the notes after them."], "binding": {"value": {"quantity": "adsorption energy, which is negative where it binds. With its sign turned it's the barrier to desorption, if none lies in the way of adsorption", "eV": {"r²SCAN+rVV10": -0.63, "optB88-vdW": -0.45, "rev-vdW-DF2": -0.46, "RPBE": -0.02}, "agreement": "The slab's 3 methods with dispersion agree on the sign, and span 0.18 eV, or 29% of r²SCAN+rVV10's value."}, "held_by": "2 hydrogen bonds between its H and the face's S", "shortest_distances_Å": {"its H to the face's S": 2.36}, "states": {"the surface alone": {"bonded_neighbours_Å": {"S107": "C106 1.83, Ru77 2.29, Ru97 2.30, Ru98 2.39", "S137": "C136 1.84, Ru90 2.36, Ru94 2.41, Ru95 2.87"}, "bader_charges_e": {"S107": -0.36, "S137": -0.34}, "work_function_eV": 3.05, "dipole_e_Å": 1.81}, "the free molecule": {"bonded_neighbours_Å": {"O151": "H152 0.96, H153 0.96", "H152": "O151 0.96", "H153": "O151 0.96"}, "bader_charges_e": {"O151": -1.13, "H152": 0.57, "H153": 0.57}, "homo_lumo_gap_eV": {"r²SCAN+rVV10": 7.22}}, "the bound molecule": {"bonded_neighbours_Å": {"S107": "C106 1.83, Ru77 2.28, Ru97 2.32, Ru98 2.34", "S137": "C136 1.85, Ru90 2.35, Ru94 2.47", "O151": "H153 0.97, H152 0.97", "H152": "O151 0.97", "H153": "O151 0.97"}, "bader_charges_e": {"S107": -0.38, "S137": -0.37, "O151": -1.19, "H152": 0.56, "H153": 0.57, "sum over the atoms from the gas": -0.06}, "work_function_eV": 3.15, "dipole_e_Å": 1.72}}, "vibrations": {"method": "r²SCAN+rVV10, harmonic, with imaginary wavenumbers written as negative", "moving_atoms": "H2O", "zero_point_energy_less_the_reactants_eV": 0.07, "wavenumbers_per_cm": [3654, 3598, 1638, 547, 347, 262, 156, 126, 99]}, "positions_Å": "Ru77 2.69 12.46 12.28; Ru90 -1.33 5.47 12.32; Ru94 -0.03 7.74 12.36; Ru97 4.04 10.14 12.30; Ru98 1.35 10.10 12.33; C106 3.02 11.16 15.80; S107 2.71 10.98 14.01; C136 0.00 5.65 15.57; S137 -0.98 6.61 14.34; O151 0.70 9.00 15.86; H152 1.15 9.29 15.05; H153 0.01 8.43 15.48"}, "reactions": [{"sort": "the group's replacement by the co-reactant", "equation": "CH₃S* + H₂O → MeSH + OH*", "reacting_bonds": {"where_the_path's_search_began": "at a Ru atom bonded to nine Ru and one S, for the third molecule that was tried", "bonds_to_form": ["H152–S137"], "bonds_to_break": ["O151–H152"], "pairs_that_the_search_drew_together": ["O151–Ru94"], "bonds_free_to_break_or_stay": ["S137–Ru90", "S137–Ru94", "S137–Ru95"]}, "outcome": "One saddle was found on the path. The product has a lower form, which a learned potential found and DFT relaxed, and the way to it wasn't calculated.", "doubts": ["Some of these results are doubtful; see the notes after them."], "values": [{"quantity": "barrier, from the bound molecule to the highest saddle", "eV": {"r²SCAN+rVV10": 1.13, "optB88-vdW": 1.07, "rev-vdW-DF2": 1.11, "RPBE": 1.29}, "agreement": "The slab's 3 methods with dispersion span 0.06 eV, or 5% of r²SCAN+rVV10's value."}, {"quantity": "energy of the highest saddle, from the reactants apart", "eV": {"r²SCAN+rVV10": 0.5, "optB88-vdW": 0.61, "rev-vdW-DF2": 0.65, "RPBE": 1.27}, "agreement": "The slab's 3 methods with dispersion agree on the sign, and span 0.15 eV, or 30% of r²SCAN+rVV10's value. RPBE, without dispersion, has the same sign as r²SCAN+rVV10."}, {"quantity": "reaction energy with all the products on the surface, from the reactants apart", "eV": {"r²SCAN+rVV10": 0.43, "optB88-vdW": 0.57, "rev-vdW-DF2": 0.61, "RPBE": 1.24}, "agreement": "The slab's 3 methods with dispersion agree on the sign, and span 0.18 eV, or 42% of r²SCAN+rVV10's value. RPBE, without dispersion, has the same sign as r²SCAN+rVV10."}, {"quantity": "reaction energy with the by-product in the gas, from the reactants apart", "eV": {"r²SCAN+rVV10": 1.63, "optB88-vdW": 1.61, "rev-vdW-DF2": 1.64, "RPBE": 1.0}, "agreement": "The slab's 3 methods with dispersion agree on the sign, and span 0.03 eV, or 2% of r²SCAN+rVV10's value. RPBE, without dispersion, has the same sign as r²SCAN+rVV10."}, {"quantity": "the same, with the product in its settled form", "eV": {"r²SCAN+rVV10": 1.33, "optB88-vdW": 1.32, "rev-vdW-DF2": 1.34, "RPBE": 0.7}, "agreement": "The slab's 3 methods with dispersion agree on the sign, and span 0.02 eV, or 2% of r²SCAN+rVV10's value. RPBE, without dispersion, has the same sign as r²SCAN+rVV10."}, {"quantity": "desorption energy of the by-product, which includes the surface's relaxation afterwards, with no barrier searched for", "eV": {"r²SCAN+rVV10": 1.21, "optB88-vdW": 1.04, "rev-vdW-DF2": 1.03, "RPBE": -0.23}, "agreement": "The slab's 3 methods with dispersion agree on the sign, and span 0.18 eV, or 15% of r²SCAN+rVV10's value. RPBE, without dispersion, has the opposite sign to r²SCAN+rVV10."}], "states": [{"state": "the path's start", "is": "a minimum", "energy_eV": -0.11, "lengths_Å": {"H152–S137": 1.91, "O151–H152": 1.02, "O151–Ru94": 2.25, "S137–Ru90": 2.39, "S137–Ru94": 3.56, "S137–Ru95": 3.52}}, {"state": "the saddle", "is": "a saddle", "energy_eV": 0.5, "lengths_Å": {"H152–S137": 1.37, "O151–H152": 1.9, "O151–Ru94": 2.11, "S137–Ru90": 2.41, "S137–Ru94": 3.42, "S137–Ru95": 3.37}, "angles_deg": {"O151–H152–S137": 159, "Ru90–S137–H152": 101, "Ru94–S137–H152": 49, "Ru95–S137–H152": 74}, "imaginary_wavenumber_per_cm": 175, "bonded_neighbours_Å": {"Ru90": "S137 2.41, 9 Ru at 2.59 to 2.76", "Ru94": "O151 2.11, 9 Ru at 2.54 to 2.75", "Ru95": "S127 2.28, 9 Ru at 2.56 to 2.71", "S137": "H152 1.37, C136 1.83, Ru90 2.41", "O151": "H153 0.97, Ru94 2.11", "H152": "S137 1.37"}, "bader_charges_e": {"Ru90": 0.07, "Ru94": 0.23, "Ru95": 0.1, "S137": -0.05, "O151": -1.12, "H152": 0.11}, "work_function_eV": 2.84, "dipole_e_Å": 1.98}, {"state": "the path's end", "is": "a minimum", "energy_eV": 0.43, "lengths_Å": {"H152–S137": 1.35, "O151–H152": 2.18, "O151–Ru94": 2.15, "S137–Ru90": 2.4, "S137–Ru94": 3.42, "S137–Ru95": 3.36}, "bonded_neighbours_Å": {"Ru90": "S137 2.40, 9 Ru at 2.59 to 2.75", "Ru94": "O151 2.15, 9 Ru at 2.54 to 2.75", "Ru95": "S127 2.28, 9 Ru at 2.57 to 2.71", "S137": "H152 1.35, C136 1.83, Ru90 2.40", "O151": "H153 0.97, Ru94 2.15, Ru98 2.20", "H152": "S137 1.35"}, "bader_charges_e": {"Ru90": 0.06, "Ru94": 0.2, "Ru95": 0.09, "S137": 0.01, "O151": -1.11, "H152": 0.04}, "work_function_eV": 2.8, "dipole_e_Å": 2.02, "other_bonds_since_the_reactants": "Ru98–O151 formed"}, {"state": "the surface after the step", "is": "a minimum", "lengths_Å": {"O151–Ru94": 2.13}, "bonded_neighbours_Å": {"Ru90": "9 Ru at 2.53 to 2.74", "Ru94": "O151 2.13, 9 Ru at 2.57 to 2.74", "Ru95": "S127 2.27, 9 Ru at 2.57 to 2.74", "O151": "H153 0.97, Ru94 2.13, Ru98 2.16"}, "bader_charges_e": {"Ru90": -0.02, "Ru94": 0.19, "Ru95": 0.08, "O151": -1.09}, "work_function_eV": 2.92, "dipole_e_Å": 1.92, "other_bonds_since_the_reactants": "Ru98–O151 formed"}, {"state": "the leaving gas", "is": "a molecule of CH₄S", "lengths_Å": {"H152–S137": 1.34}, "bonded_neighbours_Å": {"S137": "H152 1.34, C136 1.81", "H152": "S137 1.34"}, "bader_charges_e": {"S137": 0.02, "H152": -0.06}, "homo_lumo_gap_eV": {"r²SCAN+rVV10": 5.39}}, {"state": "the settled product", "bonded_neighbours_Å": {"Ru90": "O151 2.16, 9 Ru at 2.56 to 2.76", "Ru94": "O151 2.19, 9 Ru at 2.56 to 2.74", "Ru95": "S127 2.29, 9 Ru at 2.54 to 2.70", "O151": "H153 0.97, Ru90 2.16, Ru94 2.19"}, "bader_charges_e": {"Ru90": 0.2, "Ru94": 0.19, "Ru95": 0.14, "O151": -1.11}, "work_function_eV": 2.96, "dipole_e_Å": 1.88}], "vibrations_at_its_top": {"method": "r²SCAN+rVV10, harmonic, with imaginary wavenumbers written as negative", "moving_atoms": "CH5ORuS", "zero_point_energy_less_the_reactants_eV": 0.02, "wavenumbers_per_cm": [3636, 3139, 3118, 3017, 2309, 1456, 1431, 1307, 1093, 954, 861, 815, 709, 664, 602, 369, 234, 224, 213, 185, 177, 174, 157, 144, 132, 86, -169]}, "positions_Å": {"the saddle": "Ru90 -1.31 5.49 12.37; Ru94 0.00 7.84 12.28; Ru95 -2.68 7.78 12.28; C136 -0.16 4.99 15.78; S137 -1.36 5.90 14.75; H138 0.01 5.57 16.69; H139 -0.60 4.03 16.03; H140 0.77 4.83 15.23; O151 0.34 8.59 14.23; H152 -0.70 7.10 14.81; H153 1.19 8.18 14.45", "the surface after the step": "Ru90 -1.32 5.48 12.29; Ru94 -0.03 7.82 12.31; Ru95 -2.66 7.75 12.29; Ru98 1.31 10.03 12.54; O151 0.48 8.81 14.13; H153 1.23 8.29 14.45"}, "notes_on_the_results": {"doubts": ["The path's start lies 0.52 eV above the adsorbed complex. No path up to it was converged, so a higher saddle may lie there."]}}], "notes_on_the_results": {"doubts": ["The layer is crowded, in that its weakest molecule gains 1.0 eV less than a lone one in r²SCAN+rVV10. Any one molecule's loss can relieve that, so a fast loss may only thin the layer."]}, "run_times": ["r²SCAN+rVV10 relaxation, with the learned potential PET-MAD choosing the steps, 6 runs (147 to 153 atoms): 269 to 2,210 s each on 16 vCPUs (AMD EPYC, Intel Xeon).", "r²SCAN+rVV10 single point, with a search for lower electronic states, 9 runs (147 to 153 atoms): 1,419 to 6,802 s each on 16 vCPUs (AMD EPYC, Intel Xeon).", "r²SCAN+rVV10 relaxation of a molecule in the DFT code, with the learned potential PET-MAD choosing the steps, 2 runs (3 to 6 atoms): 14 to 64 s each on 8 vCPUs (AMD EPYC, Intel Xeon).", "r²SCAN+rVV10 single point of a molecule in the DFT code, with a search for lower electronic states, 2 runs (3 to 6 atoms): 15 to 63 s each on 8 vCPUs (AMD EPYC, Intel Xeon).", "search for the step's paths with the learned potential PET-MAD and D3(BJ) (153 atoms): 7,729 s on 32 vCPUs (AMD EPYC).", "r²SCAN+rVV10 search for saddles and their ends in the DFT code, with the learned potential PET-MAD choosing the steps (153 atoms): 3,529 s on 16 vCPUs (Intel Xeon).", "anneals by molecular dynamics, and relaxations with a learned potential, and not DFT (147 atoms): 84 s on one shared H100.", "rev-vdW-DF2 single point, with a search for lower electronic states, 2 runs (147 to 150 atoms): 974 to 1,925 s each on 16 vCPUs (AMD EPYC, Intel Xeon).", "optB88-vdW single point, with a search for lower electronic states, 2 runs (147 to 150 atoms): 826 to 1,822 s each on 16 vCPUs (AMD EPYC, Intel Xeon).", "RPBE single point, with a search for lower electronic states, 2 runs (147 to 150 atoms): 576 to 1,053 s each on 16 vCPUs (AMD EPYC, Intel Xeon).", "rev-vdW-DF2 single point of a molecule in the DFT code, with a search for lower electronic states, 2 runs (3 to 6 atoms): 9 to 53 s each on 8 vCPUs (AMD EPYC, Intel Xeon).", "optB88-vdW single point of a molecule in the DFT code, with a search for lower electronic states, 2 runs (3 to 6 atoms): 16 to 55 s each on 8 vCPUs (AMD EPYC, Intel Xeon).", "RPBE single point of a molecule in the DFT code, with a search for lower electronic states, 2 runs (3 to 6 atoms): 6 to 29 s each on 8 vCPUs (AMD EPYC, Intel Xeon).", "rev-vdW-DF2 single points on 4 structures in the DFT code, with a search for lower electronic states (153 atoms): 9,003 s on 16 vCPUs (Intel Xeon).", "optB88-vdW single points on 4 structures in the DFT code, with a search for lower electronic states (153 atoms): 3,310 s on 16 vCPUs (Intel Xeon).", "RPBE single points on 4 structures in the DFT code, with a search for lower electronic states (153 atoms): 9,383 s on 16 vCPUs (Intel Xeon).", "r²SCAN+rVV10 force constants by finite differences in the DFT code, 6 runs (147 to 153 atoms): 1,177 to 6,741 s each on 16 vCPUs (AMD EPYC, Intel Xeon).", "r²SCAN+rVV10 force constants by finite differences in the DFT code, 2 runs (3 to 6 atoms): 57 to 203 s each on 8 vCPUs (AMD EPYC, Intel Xeon)."]}